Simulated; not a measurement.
{"material": "PbZrO₃/SrHfO₃ on SrHfO₃(001)", "family": "junctions of perovskite oxides", "design": {"substrate": "SrHfO3", "face": "001", "first": "PbZrO3", "second": "SrHfO3"}, "junction": "PbZrO₃/SrHfO₃ on SrHfO₃(001)", "structure": "perovskite", "substrate": "SrHfO₃", "face": "(001)", "method": {"program": "dft", "version": "0.2.0 for most permittivities and relaxations of superlattices", "settings": "PAW at 520 eV. Each layer is relaxed in r²SCAN as a strained bulk crystal. Its band edges are those of a dielectric-dependent hybrid, which is PBE0 with its share of exact exchange set once to the inverse of the layer's electronic permittivity in r²SCAN. r²SCAN adds the shifts from a finer k-mesh and from spin–orbit coupling. The potentials at the atoms of an r²SCAN superlattice line up the two layers, whose middles are held while the interfaces relax, and the barriers are the mean of its two interfaces'."}, "check_against_measurements": {"summary": "The barrier for holes was compared with five measured junctions (Schafranek et al., 2011; Treske et al., 2015; Baniecki et al., 2017; Kim et al., 2019; Hoffmann et al., 2026), which are too few for a verdict. Two of the five are photoemission values that their authors think 0.3 and 0.4 eV too small, and two more junctions were left out since laboratories disagree. Its mean error was 0.58 eV in a value, more than the measured values' mean size of 0.34 eV, and 0.43 eV in a change between two junctions, which beats predicting no change (0.73 eV) only through one of the five. Two barriers calculated as 1.1 eV were measured as 0.16 and 0.30 eV, and one calculated as −0.54 eV as 0.15 eV. HSE06, which hadn't been chosen beforehand, did better on the same five, with 0.37 eV in a value and 0.16 eV in a change. The barrier for electrons did worse than predicting no change, with a mean error of 1.2 eV on six junctions, whose values were derived from valence offsets and gaps, or from tunnelling fits that their authors call underestimates (Kim et al., 2017 and 2019; Cho et al., 2021). Alloys and the gaps are unchecked.", "properties": {"barrier for holes": {"bar": "missed, with too few cases, an error in a change of 0.43 eV, against a bar of 0.35 and 0.73 for predicting no change, and an error in a value of 0.58 eV, against a bar of 0.17", "least_change_taken_as_resolved": "0.75 eV"}}, "failed": {"barrier for electrons": "an error in a change of 0.83 eV, against a bar of 0.13 and 0.27 for predicting no change"}}, "warnings": "An alloy is one small ordered cell, the interfaces are undoped, and the atoms don't vibrate. Whether a layer could be grown, or would relax its strain, separate or take another structure, is untested. Each bulk layer keeps a centre of inversion, so a ferroelectric is calculated unpolarised. The superlattice's free planes can polarise. In five junctions with a titanate, barring their moves in the plane changed the r²SCAN line-up by up to 0.05 eV. Relaxed in the DFT code's r²SCAN, eleven alloys' lattice constants lay from 0.1% below to 0.8% above the interpolated ones, so an alloy's strains can be out by that much. Two B cations in equal amounts are in rock-salt order, whose gap may be far from a random alloy's. The layers share an AO plane at one interface and a BO₂ plane at the other, and the barriers are the mean of the two. Those planes leave no charge even where the cations' valences differ, so any electron gas is left out.", "definitions": "The barrier for electrons is the second layer's conduction edge less the first's, and that for holes is the first's valence edge less the second's. Of the four methods, the last is the result, and the only one that the check against measurements speaks of. The substrate only sets the lattice in the plane. Strain is positive under tension, against a lattice that in an alloy is interpolated linearly between calculated ones.", "barriers_from_the_first_layer_into_the_second_eV": {"r²SCAN": {"electrons": 0.809, "holes": 0.752}, "HSE06": {"electrons": 1.006, "holes": 1.063}, "dielectric-dependent hybrid": {"electrons": 1.235, "holes": 1.413}, "that hybrid with spin–orbit coupling": {"electrons": 1.557, "holes": 1.359}}, "calculated_alignment": "straddling (type I)", "layers": [{"material": "PbZrO₃", "is_an_ordered_model_of_an_alloy": false, "strains_along_the_cell_vectors_in_the_plane_percent": [-1.13, -1.13], "principal_strains_in_the_plane_percent": [-1.13, -1.13], "strain_along_the_growth_percent": 1.01, "mean_bonds_A": {"Zr–O": 2.101}, "mean_B_O_B_angles_degrees": {"in the plane": 155.7, "across the plane": 159.3}, "electronic_permittivity_r2scan": 5.94, "share_of_exact_exchange": 0.168, "orbitals_of_the_edges_r2scan": {"valence": {"O 2p": 0.761, "Pb 6s": 0.231}, "conduction": {"O 2s": 0.146, "O 2p": 0.092, "Zr 4s": 0.011, "Zr 5s": 0.013, "Zr 4d": 0.056, "Pb 6p": 0.681}}, "gap_eV": {"r²SCAN": 3.2, "HSE06": 3.773, "dielectric-dependent hybrid": 3.894, "that hybrid with spin–orbit coupling": 3.52}, "structure_before_relaxing_A": {"symbols": ["O", "O", "O", "O", "O", "O", "O", "O", "O", "O", "O", "O", "Zr", "Zr", "Zr", "Zr", "Pb", "Pb", "Pb", "Pb"], "cell": [[5.78, 0.0, 0.0], [0.0, 5.78, 0.0], [0.0, 0.0, 8.32351]], "positions": [[1.3005, 1.5895, -0.2081], [4.1905, 1.3005, 0.2081], [1.5895, 4.4795, -0.2081], [4.4795, 4.1905, 0.2081], [0.288983, 0.0, 2.080878], [2.601017, 2.89, 2.080878], [1.3005, 1.5895, 4.369855], [4.1905, 1.3005, 3.953655], [1.5895, 4.4795, 4.369855], [4.4795, 4.1905, 3.953655], [-0.288983, 0.0, 6.242633], [3.178983, 2.89, 6.242633], [0.0, 0.0, 0.0], [2.89, 2.89, 0.0], [0.0, 0.0, 4.161755], [2.89, 2.89, 4.161755], [2.89, 0.0, 2.080878], [0.0, 2.89, 2.080878], [2.89, 0.0, 6.242633], [0.0, 2.89, 6.242633]]}, "structure_after_relaxing_A": {"symbols": ["O", "O", "O", "O", "O", "O", "O", "O", "O", "O", "O", "O", "Zr", "Zr", "Zr", "Zr", "Pb", "Pb", "Pb", "Pb"], "cell": [[5.78, 0.0, 0.0], [0.0, 5.78, 0.0], [0.0, 0.0, 8.350749]], "positions": [[1.19954, 1.688575, 8.078423], [4.08954, 1.201425, 0.272326], [1.69046, 4.578575, 8.078423], [4.58046, 4.091425, 0.272326], [0.377329, 0.053523, 2.087687], [2.512671, 2.943523, 2.087687], [1.19954, 1.688575, 4.4477], [4.08954, 1.201425, 3.903049], [1.69046, 4.578575, 4.4477], [4.58046, 4.091425, 3.903049], [5.402671, -0.053523, 6.263062], [3.267329, 2.836477, 6.263062], [0.0, 0.0, -0.0], [2.89, 2.89, -0.0], [0.0, 0.0, 4.175374], [2.89, 2.89, 4.175374], [2.895249, -0.097059, 2.087687], [-0.005249, 2.792941, 2.087687], [2.884751, 0.097059, 6.263062], [0.005249, 2.987059, 6.263062]]}}, {"material": "SrHfO₃", "is_an_ordered_model_of_an_alloy": false, "strains_along_the_cell_vectors_in_the_plane_percent": [0.0, 0.0], "principal_strains_in_the_plane_percent": [0.0, 0.0], "strain_along_the_growth_percent": -0.1, "mean_bonds_A": {"Hf–O": 2.082}, "mean_B_O_B_angles_degrees": {"in the plane": 158.0, "across the plane": 157.3}, "electronic_permittivity_r2scan": 4.08, "share_of_exact_exchange": 0.245, "orbitals_of_the_edges_r2scan": {"valence": {"O 2p": 0.979, "Hf 5p": 0.009, "Hf 4f": 0.009}, "conduction": {"O 2p": 0.023, "Hf 5d": 0.977}}, "gap_eV": {"r²SCAN": 4.762, "HSE06": 5.842, "dielectric-dependent hybrid": 6.542, "that hybrid with spin–orbit coupling": 6.437}, "structure_before_relaxing_A": {"symbols": ["O", "O", "O", "O", "O", "O", "O", "O", "O", "O", "O", "O", "Hf", "Hf", "Hf", "Hf", "Sr", "Sr", "Sr", "Sr"], "cell": [[5.78, 0.0, 0.0], [0.0, 5.78, 0.0], [0.0, 0.0, 8.174]], "positions": [[1.3005, 1.5895, -0.204354], [4.1905, 1.3005, 0.204354], [1.5895, 4.4795, -0.204354], [4.4795, 4.1905, 0.204354], [0.288995, 0.0, 2.0435], [2.601005, 2.89, 2.0435], [1.3005, 1.5895, 4.291354], [4.1905, 1.3005, 3.882646], [1.5895, 4.4795, 4.291354], [4.4795, 4.1905, 3.882646], [-0.288995, 0.0, 6.1305], [3.178995, 2.89, 6.1305], [0.0, 0.0, 0.0], [2.89, 2.89, 0.0], [0.0, 0.0, 4.087], [2.89, 2.89, 4.087], [2.89, 0.0, 2.0435], [0.0, 2.89, 2.0435], [2.89, 0.0, 6.1305], [0.0, 2.89, 6.1305]]}, "structure_after_relaxing_A": {"symbols": ["O", "O", "O", "O", "O", "O", "O", "O", "O", "O", "O", "O", "Hf", "Hf", "Hf", "Hf", "Sr", "Sr", "Sr", "Sr"], "cell": [[5.78, 0.0, 0.0], [0.0, 5.78, 0.0], [0.0, 0.0, 8.165971]], "positions": [[1.258834, 1.631939, 7.868337], [4.148834, 1.258061, 0.297634], [1.631166, 4.521939, 7.868337], [4.521166, 4.148061, 0.297634], [0.401186, 0.085236, 2.041493], [2.488814, 2.975236, 2.041493], [1.258834, 1.631939, 4.380619], [4.148834, 1.258061, 3.785352], [1.631166, 4.521939, 4.380619], [4.521166, 4.148061, 3.785352], [5.378814, -0.085236, 6.124478], [3.291186, 2.804764, 6.124478], [0.0, -0.0, 0.0], [2.89, 2.89, 0.0], [0.0, -0.0, 4.082985], [2.89, 2.89, 4.082985], [2.920669, -0.14694, 2.041493], [-0.030669, 2.74306, 2.041493], [2.859331, 0.14694, 6.124478], [0.030669, 3.03694, 6.124478]]}}], "superlattice": {"thicknesses_A": {"PbZrO₃": 23.0, "SrHfO₃": 26.5}, "atoms_held": [1, 3, 6, 8, 11, 14, 17, 20, 23, 26, 29, 31, 34, 36, 39, 42, 45, 48, 51, 53, 56, 59, 63, 66, 70, 73, 76, 79, 82, 85, 89, 92, 95, 98, 102, 105, 108, 111, 115, 118], "structure_before_relaxing_A": {"symbols": ["O", "O", "O", "O", "O", "O", "O", "O", "O", "O", "O", "O", "O", "O", "O", "O", "O", "O", "O", "O", "O", "O", "O", "O", "O", "O", "O", "O", "O", "O", "O", "O", "O", "Zr", "Zr", "Zr", "Zr", "Zr", "Zr", "Zr", "Zr", "Zr", "Zr", "Zr", "Pb", "Pb", "Pb", "Pb", "Pb", "Pb", "Pb", "Pb", "Pb", "Pb", "Pb", "O", "O", "O", "O", "O", "O", "O", "O", "O", "O", "O", "O", "O", "O", "O", "O", "O", "O", "O", "O", "O", "O", "O", "O", "O", "O", "O", "O", "O", "O", "O", "O", "O", "O", "O", "O", "O", "O", "O", "Hf", "Hf", "Hf", "Hf", "Hf", "Hf", "Hf", "Hf", "Hf", "Hf", "Hf", "Hf", "Hf", "Sr", "Sr", "Sr", "Sr", "Sr", "Sr", "Sr", "Sr", "Sr", "Sr", "Sr", "Sr", "Sr"], "cell": [[5.78, 0.0, 0.0], [0.0, 5.78, 0.0], [0.0, 0.0, 49.503966]], "positions": [[1.19954, 1.688575, 49.23164], [1.19954, 1.688575, 8.078423], [1.19954, 1.688575, 16.429172], [4.08954, 1.201425, 8.623075], [4.08954, 1.201425, 16.973824], [1.69046, 4.578575, 49.23164], [1.69046, 4.578575, 8.078423], [1.69046, 4.578575, 16.429172], [4.58046, 4.091425, 8.623075], [4.58046, 4.091425, 16.973824], [0.377329, 0.053523, 2.087687], [0.377329, 0.053523, 10.438436], [0.377329, 0.053523, 18.789185], [2.512671, 2.943523, 2.087687], [2.512671, 2.943523, 10.438436], [2.512671, 2.943523, 18.789185], [1.19954, 1.688575, 4.4477], [1.19954, 1.688575, 12.798449], [1.19954, 1.688575, 21.149198], [4.08954, 1.201425, 3.903049], [4.08954, 1.201425, 12.253798], [4.08954, 1.201425, 20.604547], [1.69046, 4.578575, 4.4477], [1.69046, 4.578575, 12.798449], [1.69046, 4.578575, 21.149198], [4.58046, 4.091425, 3.903049], [4.58046, 4.091425, 12.253798], [4.58046, 4.091425, 20.604547], [5.402671, 5.726477, 6.263062], [5.402671, 5.726477, 14.613811], [3.267329, 2.836477, 6.263062], [3.267329, 2.836477, 14.613811], [3.267329, 2.836477, 22.96456], [-0.0, 0.0, 0.0], [-0.0, 0.0, 8.350749], [-0.0, 0.0, 16.701498], [2.89, 2.89, 8.350749], [2.89, 2.89, 16.701498], [-0.0, 0.0, 4.175374], [-0.0, 0.0, 12.526123], [-0.0, 0.0, 20.876872], [2.89, 2.89, 4.175374], [2.89, 2.89, 12.526123], [2.89, 2.89, 20.876872], [2.895249, 5.682941, 2.087687], [2.895249, 5.682941, 10.438436], [2.895249, 5.682941, 18.789185], [5.774751, 2.792941, 2.087687], [5.774751, 2.792941, 10.438436], [5.774751, 2.792941, 18.789185], [2.884751, 0.097059, 6.263062], [2.884751, 0.097059, 14.613811], [0.005249, 2.987059, 6.263062], [0.005249, 2.987059, 14.613811], [0.005249, 2.987059, 22.96456], [1.258834, 1.631939, 24.708419], [1.258834, 1.631939, 32.87439], [1.258834, 1.631939, 41.040361], [4.148834, 1.258061, 25.303687], [4.148834, 1.258061, 33.469658], [4.148834, 1.258061, 41.635629], [4.148834, 1.258061, 0.297634], [1.631166, 4.521939, 24.708419], [1.631166, 4.521939, 32.87439], [1.631166, 4.521939, 41.040361], [4.521166, 4.148061, 25.303687], [4.521166, 4.148061, 33.469658], [4.521166, 4.148061, 41.635629], [4.521166, 4.148061, 0.297634], [0.401186, 0.085236, 27.047546], [0.401186, 0.085236, 35.213517], [0.401186, 0.085236, 43.379488], [2.488814, 2.975236, 27.047546], [2.488814, 2.975236, 35.213517], [2.488814, 2.975236, 43.379488], [1.258834, 1.631939, 29.386672], [1.258834, 1.631939, 37.552643], [1.258834, 1.631939, 45.718614], [4.148834, 1.258061, 28.791405], [4.148834, 1.258061, 36.957376], [4.148834, 1.258061, 45.123347], [1.631166, 4.521939, 29.386672], [1.631166, 4.521939, 37.552643], [1.631166, 4.521939, 45.718614], [4.521166, 4.148061, 28.791405], [4.521166, 4.148061, 36.957376], [4.521166, 4.148061, 45.123347], [5.378814, 5.694764, 22.96456], [5.378814, 5.694764, 31.130531], [5.378814, 5.694764, 39.296502], [5.378814, 5.694764, 47.462473], [3.291186, 2.804764, 31.130531], [3.291186, 2.804764, 39.296502], [3.291186, 2.804764, 47.462473], [0.0, 0.0, 25.006053], [0.0, 0.0, 33.172024], [0.0, 0.0, 41.337995], [2.89, 2.89, 25.006053], [2.89, 2.89, 33.172024], [2.89, 2.89, 41.337995], [2.89, 2.89, 0.0], [0.0, 0.0, 29.089038], [0.0, 0.0, 37.255009], [0.0, 0.0, 45.42098], [2.89, 2.89, 29.089038], [2.89, 2.89, 37.255009], [2.89, 2.89, 45.42098], [2.920669, 5.63306, 27.047546], [2.920669, 5.63306, 35.213517], [2.920669, 5.63306, 43.379488], [5.749331, 2.74306, 27.047546], [5.749331, 2.74306, 35.213517], [5.749331, 2.74306, 43.379488], [2.859331, 0.14694, 22.96456], [2.859331, 0.14694, 31.130531], [2.859331, 0.14694, 39.296502], [2.859331, 0.14694, 47.462473], [0.030669, 3.03694, 31.130531], [0.030669, 3.03694, 39.296502], [0.030669, 3.03694, 47.462473]]}, "structure_after_relaxing_A": {"symbols": ["O", "O", "O", "O", "O", "O", "O", "O", "O", "O", "O", "O", "O", "O", "O", "O", "O", "O", "O", "O", "O", "O", "O", "O", "O", "O", "O", "O", "O", "O", "O", "O", "O", "Zr", "Zr", "Zr", "Zr", "Zr", "Zr", "Zr", "Zr", "Zr", "Zr", "Zr", "Pb", "Pb", "Pb", "Pb", "Pb", "Pb", "Pb", "Pb", "Pb", "Pb", "Pb", "O", "O", "O", "O", "O", "O", "O", "O", "O", "O", "O", "O", "O", "O", "O", "O", "O", "O", "O", "O", "O", "O", "O", "O", "O", "O", "O", "O", "O", "O", "O", "O", "O", "O", "O", "O", "O", "O", "O", "Hf", "Hf", "Hf", "Hf", "Hf", "Hf", "Hf", "Hf", "Hf", "Hf", "Hf", "Hf", "Hf", "Sr", "Sr", "Sr", "Sr", "Sr", "Sr", "Sr", "Sr", "Sr", "Sr", "Sr", "Sr", "Sr"], "cell": [[5.78, 0.0, 0.0], [0.0, 5.78, 0.0], [0.0, 0.0, 49.503966]], "positions": [[1.288898, 1.600329, 49.166649], [1.19954, 1.688575, 8.078423], [1.199464, 1.683988, 16.418198], [4.08954, 1.201425, 8.623075], [4.087588, 1.196593, 16.963014], [1.615416, 4.479909, 49.172613], [1.69046, 4.578575, 8.078423], [1.681456, 4.567223, 16.436996], [4.58046, 4.091425, 8.623075], [4.587398, 4.082062, 16.96945], [0.280886, -0.150754, 2.091297], [0.377329, 0.053523, 10.438436], [0.357553, 0.110182, 18.791256], [2.610503, 2.748128, 2.077092], [2.512671, 2.943523, 10.438436], [2.511963, 2.815103, 18.787095], [1.249049, 1.63067, 4.459871], [1.19954, 1.688575, 12.798449], [1.238173, 1.647564, 21.2033], [4.078985, 1.179074, 3.95058], [4.08954, 1.201425, 12.253798], [4.072894, 1.178728, 20.640278], [1.6387, 4.519234, 4.463649], [1.69046, 4.578575, 12.798449], [1.691097, 4.571391, 21.159592], [4.587553, 4.069618, 3.953249], [4.58046, 4.091425, 12.253798], [4.587758, 4.079476, 20.607605], [5.39311, 5.688595, 6.268457], [5.402671, 5.726477, 14.613811], [3.274777, 2.795338, 6.26593], [3.267329, 2.836477, 14.613811], [3.260541, 2.800221, 22.947571], [0.008757, 0.043728, -0.014115], [0.0, 0.0, 8.350749], [0.002656, -0.004579, 16.701194], [2.89, 2.89, 8.350749], [2.89221, 2.902994, 16.700751], [0.002309, 0.043106, 4.190679], [0.0, 0.0, 12.526123], [-0.000539, -0.021662, 20.890267], [2.88427, 2.933123, 4.183483], [2.89, 2.89, 12.526123], [2.894922, 2.916864, 20.877235], [2.9282, 5.99556, 2.077368], [2.895249, 5.682941, 10.438436], [2.907501, 5.815274, 18.807676], [5.742891, 3.11303, 2.077638], [5.774751, 2.792941, 10.438436], [5.785465, 2.76705, 18.7702], [2.889624, 0.158864, 6.259438], [2.884751, 0.097059, 14.613811], [-0.000257, 3.046383, 6.259735], [0.005249, 2.987059, 14.613811], [0.035188, 2.886621, 22.95254], [1.270845, 1.635605, 24.728174], [1.258834, 1.631939, 32.87439], [1.25991, 1.632274, 41.037677], [4.163972, 1.280131, 25.303626], [4.148834, 1.258061, 33.469658], [4.150234, 1.259876, 41.633553], [4.083656, 1.188446, 0.203228], [1.670423, 4.563301, 24.748625], [1.631166, 4.521939, 32.87439], [1.63088, 4.522044, 41.038107], [4.505382, 4.178629, 25.340979], [4.521166, 4.148061, 33.469658], [4.520831, 4.150009, 41.6336], [4.575586, 4.070005, 0.205168], [0.39765, 0.10048, 27.046573], [0.401186, 0.085236, 35.213517], [0.403239, 0.086803, 43.373178], [2.489232, 2.96328, 27.047914], [2.488814, 2.975236, 35.213517], [2.489388, 2.976314, 43.375266], [1.259881, 1.632516, 29.38876], [1.258834, 1.631939, 37.552643], [1.258394, 1.635949, 45.708619], [4.150326, 1.260119, 28.797228], [4.148834, 1.258061, 36.957376], [4.148822, 1.259313, 45.11879], [1.632666, 4.523954, 29.381949], [1.631166, 4.521939, 37.552643], [1.634438, 4.526463, 45.707668], [4.522893, 4.148097, 28.790348], [4.521166, 4.148061, 36.957376], [4.524224, 4.148607, 45.117911], [5.393744, 5.795907, 22.952542], [5.379834, 5.693876, 31.130697], [5.378814, 5.694764, 39.296502], [5.382737, 5.687564, 47.449651], [3.290648, 2.807039, 31.131168], [3.291186, 2.804764, 39.296502], [3.287197, 2.800871, 47.457106], [0.000275, -0.021492, 25.006385], [0.0, 0.0, 33.172024], [0.000226, 0.001104, 41.333851], [2.899076, 2.902608, 25.013458], [2.89, 2.89, 33.172024], [2.890633, 2.890945, 41.335268], [2.886235, 2.928391, -0.015715], [-0.000334, -9.3e-05, 29.088825], [0.0, 0.0, 37.255009], [0.003495, 0.004699, 45.409271], [2.890757, 2.891819, 29.089799], [2.89, 2.89, 37.255009], [2.890163, 2.894208, 45.414203], [2.918057, 5.645504, 27.045643], [2.920669, 5.63306, 35.213517], [2.921675, 5.634791, 43.375114], [5.750287, 2.732495, 27.050388], [5.749331, 2.74306, 35.213517], [5.750808, 2.745559, 43.374542], [2.86261, 0.162568, 22.957965], [2.859152, 0.148004, 31.129538], [2.859331, 0.14694, 39.296502], [2.864319, 0.163959, 47.45266], [0.030391, 3.036497, 31.13022], [0.030669, 3.03694, 39.296502], [0.028269, 3.058008, 47.451596]]}}, "run_times": ["r²SCAN relaxation of a strained layer in the DFT code, 4 runs (20 atoms): 47 to 123 s each on 16 vCPUs (Intel Xeon).", "r²SCAN bands and permittivity of a strained layer in the DFT code, 2 runs (20 atoms): 115 to 124 s each on 16 vCPUs (Intel Xeon).", "r²SCAN, HSE06, dielectric-dependent hybrid and spin–orbit levels of a strained layer in the DFT code, 2 runs (20 atoms): 177 to 195 s each on 16 vCPUs (AMD EPYC, Intel Xeon).", "r²SCAN relaxation of the superlattice (120 atoms): 372 s on 16 vCPUs (Intel Xeon)."]}